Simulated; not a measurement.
{"formula": "CaYMgAg", "space_group": "P4mm", "property": "orbital make-up of the electronic states", "method": {"name": "r²SCAN, with Löwdin's projections of the states", "program": "our DFT code", "known_error": "In our tests on 61 crystals, our DFT code and VASP agreed within 0.05 eV on a centre and 1 point on a share nine times in ten, but another choice of orbitals often changes a share by 10 to 60% of itself, and typically moves a centre by 0.1 eV, or by 0.3 for an early metal's d and 0.7 for a metal's p."}, "notes": ["Our DFT code projects the states on free atoms' orbitals, made orthogonal by Löwdin's method, and our own script averages over energy, so counts and shares are approximate.", "A shell's centre is the mean energy of the middle 80% of its filled states, over all its element's atoms, and its marks are the means around their 10% and 90% points. Its count includes its share of the bonds, so a formally empty shell has one too.", "Energies are from the Fermi level, and states are counted down to −12 eV, or −17 for Y 4d. A shell may have gaps between its marks, so its centre is a mean and needn't be a level. Weight in a distant band can pull a mark far out, and the centre too.", "Densities of states are of both spins, and are converged to about 5%, except beside narrow peaks and in dips. Those at the Fermi level are averaged over about 0.1 eV, so beside a steep edge they take in its tail.", "The rest of the states lies in shells that aren't named, such as most elements' outer s, or in no orbital, as between the atoms. Most metals' empty p shells aren't projected on, so their neighbours' counts and shares take in part of that weight.", "The empty d shell of Ca is projected on for the shares, and not for the counts.", "The d shells of Ca and Y are wide enough to take in part of the neighbours' states, so their weight in the filled states and at the Fermi level can be too high."], "values": {"filled_shells": {"Y 4d": {"electrons_per_atom": 2.4, "centre_eV": -1.4, "lower_mark_eV": -4.1, "upper_mark_eV": -0.2}, "Ag 4d": {"electrons_per_atom": 9.8, "centre_eV": -5.11, "lower_mark_eV": -5.4, "upper_mark_eV": -4.8}}, "states_at_the_fermi_level_per_eV_per_atom": 0.65, "mean_states_per_eV_per_atom_in_ranges_from_the_fermi_level": {"−1.5 to 0 eV": 0.59, "−0.3 to 0 eV": 0.65, "0 to 0.3 eV": 0.71, "0 to 1.5 eV": 0.7}, "shares_at_the_fermi_level_percent": {"Y 4d": 36, "Ca 3d": 24, "Ag 4d": 2, "the rest": 38}, "states_at_the_fermi_level_per_eV_per_atom_of_its_element": {"Ca 3d": 0.62, "Y 4d": 0.94, "Ag 4d": 0.039}}, "structure": {"cell": {"a": 3.725, "c": 7.73}, "sites": [["Ca", "1a", 0, 0, 0], ["Y", "1a", 0, 0, 0.4575], ["Mg", "1b", 0.5, 0.5, 0.717], ["Ag", "1b", 0.5, 0.5, 0.2496]], "relaxed_in": "r²SCAN", "starting_structure": "a calculated one from the Alexandria database"}, "ground_state": {"method": "r²SCAN", "program": "our DFT code", "energy_above_hull_meV_per_atom": 28, "magnetic_order": "none"}, "notes_on_the_results": {"notes": ["Within 1.5 eV of the Fermi level the density of states, per eV and atom and averaged over about 0.1 eV, is highest (1.19) at +0.95 eV. It stays above half of that from +0.73 to +1.13 eV. Within 1.5 eV of the Fermi level it is lowest (0.26) at +1.25 eV."]}, "run_times": {"this_property": ["Our DFT code, r²SCAN single point with density of states, 2 runs (4 atoms, 500 k-points, 2,916-point k-mesh for the density of states): 33 to 35 s each on 4 vCPUs (AMD EPYC).", "Of these, the runs added for the analysis of the shells (methods run: r²SCAN) used 2.2 vCPU-minutes.", "Of these, the runs added for the analysis of the Fermi level (methods run: r²SCAN) used 2.3 vCPU-minutes.", "A calculation may also rest on runs that weren't added for it."]}}